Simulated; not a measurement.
{"formula": "Cu3NbSe2S2", "space_group": "Cmm2", "property": "second-order optical susceptibility", "method": {"name": "r²SCAN perturbation theory to third order, for the electrons at low frequency with the ions held", "program": "The DFT code, with our own scripts for the figures over directions", "known_error": "In our tests on 17 crystals with gaps over 1.5 eV in r²SCAN, a main entry was typically 15% from the one measured with infrared light and at worst 3 times it, in NaNO₂, and small entries were far rougher."}, "notes": ["The response has local fields but no excitons, and keeps r²SCAN's own gap, which is about 1.6 eV on its k-mesh, though a mesh can miss the band edges.", "d is half of χ⁽²⁾, in Voigt's notation with x, y and z along a, b and c. Symmetry, and Kleinman's at low frequency, gives the entries that aren't listed, and all change sign in the inverted crystal.", "A powder's d is Kurtz and Perry's root mean square over orientations, which ignores phase matching. The largest d is a size, without its sign.", "Copper's filled 3d levels lie too high in r²SCAN, which often makes the gap far too narrow, so the electrons' response may be several times too large.", "The remaining notes are on the crystal's structure and ground state.", "r²SCAN puts Cu's and Ag's filled d levels too high, so such a compound's gap is typically 0.6 to 1.1 eV too narrow, and can close."], "structure": {"cell": {"a": 7.763, "b": 8.004, "c": 5.568}, "sites": [["Cu", "2a", 0, 0, 0], ["Cu", "4c", 0.25, 0.25, 0.4815], ["Nb", "2a", 0, 0, 0.4952], ["Se", "4d", 0.2585, 0, 0.7445], ["S", "4e", 0, 0.2344, 0.2519]], "relaxed_in": "r²SCAN", "starting_structure": "a calculated one from the Materials Project"}, "values": {"powder_d_pm_per_V": 8.69, "largest_d_with_pump_and_harmonic_polarised_alike_pm_per_V": 11.7, "light_polarised_for_that_d": "at θ = 47° from z and φ = 90° from x", "d_pm_per_V": {"d31": 10.8, "d32": -8.61, "d33": -7.02}, "refractive_indices_for_light_polarised": {"along a": 2.584, "along b": 2.548, "along c": 2.551}, "miller_ratio_pm_per_V": 0.051}, "ground_state": {"method": "r²SCAN", "program": "dft", "energy_above_hull_meV_per_atom": 0, "magnetic_order": "none"}, "notes_on_the_results": {"notes": ["Miller's ratio is the powder's d over the cube of the mean linear susceptibility. The run bounds its own numerical error at 0.04 pm/V in an entry of d."]}, "run_times": {"this_property": ["r²SCAN DFPT Raman tensors and χ⁽²⁾ with their ground state (8 atoms, 4×4×4 k-mesh, 6×6×6 k-mesh for the density and further k-points of its own for the field's response): 90 s on 16 vCPUs (AMD EPYC)."]}}